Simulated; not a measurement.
{"formula": "ScTiO", "space_group": "P4/nmm", "property": "optical response and colour of a metal", "method": {"name": "r²SCAN", "program": "dft", "known_error": "In our tests on 21 metals, its reflectance near 633 nm missed the measured one by 4 percentage points in the median, but by 19 to 28 in copper, TiN and AuAl₂, and in an earlier test by 38 in VN."}, "notes": ["The spectrum is that of independent particles, without local fields or spin–orbit coupling. The free electrons' damping isn't calculated, but taken as 0.1 eV. The transitions between bands are smeared by 0.1 eV, and their lifetimes, which would smooth peaks and dips, are left out.", "A reflectance is a flat surface's at normal incidence, and the colour is that of its mirror reflection in daylight. They and ε are means over polarisations. The film is free-standing and has that mean ε, and the sunlight is AM1.5G. The sphere is far smaller than the wavelength, and a value for a range is a mean over photon energy. The dip is the lowest clear local minimum from 390 to 750 nm, and its place is only rough.", "These are the figures of the magnetic order that is given, and can change much with that order. The plasma energy and colour can be far off if the moments are false. Its magnetic order, with its orbitals, has less symmetry than the structure, and so adds to any difference between polarisations. Domains, or warmth, would average that part out.", "The lowest plasmon is taken as the first energy at which ε₁ rises through zero with an ε₂ under 2, or under 5 if that zero is sharp. The strongest peak of energy loss can lie far higher.", "The remaining notes are on the crystal's structure and ground state.", "Without a U, r²SCAN can turn an insulating oxide or halide with moments into a metal.", "r²SCAN can give a metal moments that are too large, or that the real one lacks, and can choose the wrong order."], "caution": "The crystal's structure or ground state is in some doubt; see the notes after the results.", "structure": {"origin_choice": 2, "cell": {"a": 3.191, "c": 7.862}, "sites": [["Sc", "2c", 0.25, 0.25, 0.1511], ["Ti", "2c", 0.25, 0.25, 0.5936], ["O", "2c", 0.25, 0.25, 0.872]], "relaxed_in": "r²SCAN", "starting_structure": "a calculated one from the Alexandria database"}, "values": {"unscreened_plasma_energy_of_free_electrons_eV": 2.21, "polarisation_of_plasmon_and_onset": "along c", "lowest_plasmon_eV": 7.27, "interband_onset_eV": null, "reflectance_percent": {"450 nm": 32, "550 nm": 40, "633 nm": 50, "650 nm": 51}, "permittivity_at_633_nm": {"ε1": -3.6, "ε2": 9.6}, "dip_in_reflectance": {"wavelength_nm": 420, "reflectance_percent": 31}, "interband_ε2": {"0.5 eV": 68, "0.75 eV": 49, "1 eV": 38, "1.25 eV": 25, "1.5 eV": 16, "2 eV": 9.2, "3 eV": 7.3, "5 eV": 5.8}, "plasmonic_quality_−ε1/ε2_at_633_nm": 0.37, "colour_CIELAB": {"L*": 70, "a*": 7, "b*": 11, "C*": 13}, "sunlight_absorbed_by_an_opaque_piece_percent": 46, "daylight_through_a_10_nm_film_percent": 49, "width_of_hyperbolic_range_eV": null, "absorption_of_a_small_sphere_in_water_um2_per_um3": {"400 to 700 nm": 25, "700 to 1350 nm": 7.5}, "mean_interband_ε2_from_800_to_2500_nm": 38}, "ground_state": {"method": "r²SCAN", "program": "dft", "energy_above_hull_meV_per_atom": 29, "magnetic_order": "antiferromagnetic"}, "notes_on_the_results": {"notes": ["The free electrons' plasma energy is 2.21 eV (1.7 across c and 2.9 along c). The plasmon is given for light polarised along c, where the crystal conducts best. That polarisation's ε₁ first rises through zero at 2.08 eV, but with an ε₂ of 6.2 that is too damped to count as a plasmon. The lowest zero that is sharp, or has little loss, is the plasmon at 7.27 eV. By axis, the lowest plasmons are: none under 8 eV (a zero at 0.24 eV is too damped) across c and 7.27 eV (a zero at 2.08 eV is too damped) along c.", "Up to 8 eV, the mean ε₂ of the transitions between bands has a local peak of 9.7 at 3.6 eV. For light polarised along c, the ε₂ of the transitions between bands is already over 1 at 0.3 eV, the lowest energy that is looked at, so no onset is given. A clear window, in which it stays under 1 just above the plasmon, is looked for only where the plasmon lies under 5 eV.", "At 633 nm, by axis, ε is −4.8 + 11i across c and −1.2 + 6.6i along c. Depending on the polarisation, it reflects 55% across c and 40% along c, a contrast of 15 points.", "Between 0.5 and 5 eV, a small sphere of it in water absorbs with its most prominent peak at 2.29 eV, where its cross-section for each volume is 29 μm² per μm³ and ε is −1.5 + 6.4i for the polarisation that absorbs most. By 5 eV that cross-section has risen further, to 85. The sphere's plasmon needs ε₁ near −3.5 and a small ε₂.", "From 6.28 eV to 7.26 eV, ε₁ is negative for one polarisation and positive for another, and that is the widest of several such stretches. But to count as hyperbolic it has to be larger in size than ε₂ in both, and no such range is 0.05 eV wide. Within that stretch it comes nearest at 6.56 eV, where ε is 1.1 + 2.9i across c and −1.9 + 4.5i along c.", "The order of its spins splits polarisations that the structure makes alike, so its contrast between polarisations and any hyperbolic range may owe something to that order, and aren't given as values.", "The remaining notes are on the crystal's structure and ground state.", "In its magnetic order, a distortion strains the crystal by up to 1.0%, which is averaged out in the structure that is given."]}, "run_times": {"this_property": ["r²SCAN single point with independent-particle optics (12 atoms, 560 k-points, 91 empty bands, spin-polarised): 29 min on 16 vCPUs (AMD EPYC)."]}}